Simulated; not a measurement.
{"film": "amorphous In–Ga oxide (In:Ga = 1:5)", "defect": "an oxygen vacancy", "method": "Plane-wave PAW DFT in VASP 6.6.1, with the potentials In_d, Ga_d_GW, Zn, O and H, at 450 eV, in a periodic amorphous cell of about 72 metal atoms, made self-consistent at the one k-point (¼, ¼, ¼). Each run begins with a rough one in PBEsol, which in a charged cell gives a BRMIX warning, as it starts from neutral atoms. Every run is a single point at a structure that r²SCAN relaxed in our DFT code, in a cell that a learned potential had quenched. A defect's structure is a minimum from a search about one site. It needn't be the lowest there, nor its charge the stable one. The cell has one defect for about 100 O, and a uniform background cancels any charge. Its O are matched to the perfect film's by the least movement, which also names any vacant site, and a distance from the defect is from the nearest of that site and its H. r²SCAN and LAK are meta-GGAs, and HSE06 is a screened hybrid. A shift is a core electron's binding energy, as XPS sees it, less its element's mean in the perfect cell. An initial-state shift has no hole, and is that of the depth of r²SCAN's 1s level, for the metals too. A shift with the hole comes from the cost in total energy of taking an electron from one atom's O 1s, In 3d, Ga 2p or Zn 2p shell and out of the cell, while the valence electrons relax, without spin, and the atoms and the other core electrons are held. That cost less the 1s level's depth is set against its mean over eight O, or two atoms of that metal, drawn at random from the perfect cell, and the difference is added to the initial-state shift. A defect's cell is aligned with the perfect one on the levels of the half of the atoms that lie furthest from the defect. The atoms described are any hydroxyl's O, the nearest metal to any H on metal and, where electrons are trapped, the nearby metal or pair of metals whose spheres gain most s electrons in r²SCAN. Beside an H, those must also match the metals that hold the electrons in our DFT code. If that leaves no O or no metal, the most changed one is added, which is that within 4 Å whose 1s level the defect moves most, up or down. In, Ga and Zn count as bonded to O within 2.65, 2.35 and 2.5 Å, and to H within 2.45, 2.2 and 2.25, and H to O within 1.3.", "film's_making": "The film is modelled by 8 cubic, periodic and stoichiometric cells of 180 atoms, with no surface and no hydrogen of their own. A learned potential cooled each from a melt, at 10 K/ps from 1,900 to 700 K, at no pressure. r²SCAN relaxed the cells to zero pressure, though a cube keeps a shear stress of about 1 GPa, and aged them: it put a vacancy (neutral, and +2) or a proton at each O, or a hydride beside each metal atom, relaxed, undid that and relaxed again, and kept any form that was over 0.04 eV lower with no O–O or metal–metal bond. A wider search can still find lower ones. A sputtered or ALD film isn't made so, and its structure may differ.", "known_errors": "An initial-state shift can have the wrong sign beside a defect: in our first 450 or so defects, r²SCAN's hole added 0.4 to 1.0 eV at a hydroxyl, and took 0.3 to 1.0 eV from a metal with trapped electrons, 0.2 ± 0.1 from a hydride's metal and 0.1 ± 0.2 from an O beside a vacancy. Beside a charged defect that was alone, with no free carriers, the shifts would be roughly 0.2 eV higher for each positive charge and lower for each negative one, which can be 100% of them, and that isn't added. The few drawn atoms leave the zero of the shifts with a hole unsure by about 0.04 eV, or 8% of a shift of 0.5 eV. In five defects' cells, a cutoff of 600 eV or four k-points moved r²SCAN's shifts by at most 0.01 eV, or 2% of their mean size. Between gases, such shifts were within about 5% of those of PySCF with all electrons, though each metal had only two or three gases. No larger cell was tried, and no second code has repeated a film.", "lab_check": "Against hydroxyls' measured O 1s shifts in eight crystalline hydroxides and oxyhydroxides, r²SCAN's were 14% (0.16 eV) off on average, mostly too small, which passes our bar of 25%. LAK's and HSE06's were 12% off. In amorphous InGaZnO₄, ZnGa₂O₄ and ZnAl₂O₄, seven separations of O 1s from a metal's line, less the same in that metal's own oxide, were 92% (0.23 eV) off in r²SCAN, which misses that bar, though the sources themselves scatter by 0.1 to 0.3 eV. The shifts of metal–metal bonds in GaSe and InSe had the right sign and were 33% too small, but are too few for a test. No shift at a vacancy or a hydride was checked.", "series": "XPS shifts: oxygen vacancies in amorphous In–Ga oxide (In:Ga = 1:5)", "cell": {"name": "cell 1, site 114", "atoms_with_no_defect": "In12 Ga60 O108", "side_Å": 12.97, "film's_density_g/cm³": 5.5}, "charge": "0", "metals_about_the_vacant_site_in_the_perfect_film": "Ga3", "atoms_within_4_Å_of_the_defect_or_described_below,_by_their_numbers_in_this_cell,_xyz_in_Å": "the vacant site: 0.00 0.00 0.00; Ga 38: 0.20 0.02 1.43; Ga 36: 1.19 -0.31 -0.92; Ga 52: -1.53 0.85 -1.49; O 87: -0.08 -0.10 -2.48; O 108: -0.41 2.26 -1.07; O 104: -2.15 -0.87 -1.08; Ga 12: -0.76 -2.03 -1.57; O 114: -1.50 0.34 2.24; O 146: 1.06 -2.16 -1.32; O 120: 1.69 1.16 1.86; O 172: 0.53 -1.71 2.28; O 92: -2.70 1.69 -0.11; O 130: 2.87 0.01 -1.59; O 142: -1.21 -3.13 -0.04; Ga 19: 1.76 2.80 0.90; O 148: 2.11 2.68 -0.93; Ga 39: -0.08 -3.29 1.46; O 99: 0.12 3.46 1.35; In 3: -3.67 0.53 1.25; In 11: -1.59 3.63 0.03; Ga 13: 0.65 3.23 -2.25", "about_this_form": ["The film doesn't go back once this defect is undone, so its changes include a lasting rearrangement."], "atoms": [{"line": "O 1s of atom 172", "is": "the most changed O within 4 Å", "neighbours_(and_how_many_O_each_metal_has)": "Ga at 1.86 Å (4 O), Ga at 1.88 Å (4 O), Ga at 1.96 Å (3 O)", "from_the_defect_Å": 2.9, "in_the_perfect_film": "Ga at 1.81 Å (4 O), Ga at 1.85 Å (4 O), Ga at 1.97 Å (5 O)", "moved_from_there_Å": 0.25, "initial-state_shift_in_r²SCAN_eV": 0.73, "of_which_the_change_from_the_perfect_film_eV": 0.54, "shift_with_the_hole_eV": {"r²SCAN": 0.65, "LAK": 0.66, "HSE06": 0.67}}, {"line": "Ga 2p of atom 38", "is": "a metal with a share of the trapped electrons", "neighbours": "O at 1.91, 1.92 and 1.96 Å; nearest metal Ga at 2.57 Å", "from_the_defect_Å": 1.44, "in_the_perfect_film": "O at 1.89, 1.90, 1.96, 1.97 and 2.05 Å; nearest metal Ga at 2.89 Å", "moved_from_there_Å": 0.44, "s_electrons_gained_in_r²SCAN": 0.12, "initial-state_shift_in_r²SCAN_eV": 0.46, "of_which_the_change_from_the_perfect_film_eV": 0.52, "shift_with_the_hole_eV": {"r²SCAN": 0.02, "LAK": 0.01, "HSE06": 0.04}}, {"line": "Ga 2p of atom 36", "is": "a metal with a share of the trapped electrons", "neighbours": "O at 1.84, 1.89 and 2.03 Å; nearest metal Ga at 2.57 Å", "from_the_defect_Å": 1.54, "in_the_perfect_film": "O at 1.79, 1.84, 1.85 and 1.90 Å; nearest metal Ga at 2.73 Å", "moved_from_there_Å": 0.39, "s_electrons_gained_in_r²SCAN": 0.1, "initial-state_shift_in_r²SCAN_eV": 0.33, "of_which_the_change_from_the_perfect_film_eV": 0.23, "shift_with_the_hole_eV": {"r²SCAN": -0.14, "LAK": -0.15, "HSE06": -0.15}}], "other_atoms_within_4_Å": {"columns": "the atom (and its neighbours), its distance from the defect in Å, its initial-state shift in r²SCAN, and the change in that from the perfect film, in eV", "rows": ["Ga 52 (5 O, was 6 O) 2.30 -0.11 0.28", "O 87 (Ga4, was Ga3) 2.48 0.42 0.34", "O 108 (InGa2) 2.53 -0.57 0.29", "O 104 (Ga3) 2.56 0.18 0.32", "Ga 12 (5 O, was 4 O) 2.67 -0.15 0.10", "O 114 (InGa2) 2.72 0.06 0.13", "O 146 (InGa2) 2.74 -0.21 -0.10", "O 120 (Ga3) 2.77 0.11 0.37", "O 92 (In2Ga2) 3.19 0.11 0.02", "O 130 (InGa2) 3.28 0.33 -0.24", "O 142 (Ga3) 3.36 -0.03 -0.12", "Ga 19 (4 O) 3.43 0.11 0.25", "O 148 (Ga3) 3.54 -0.06 -0.08", "Ga 39 (4 O) 3.60 0.10 0.31", "O 99 (InGa2) 3.72 -0.38 -0.03", "In 3 (5 O) 3.91 0.29 -0.03", "In 11 (6 O) 3.97 -0.39 0.19", "Ga 13 (5 O) 3.99 -0.42 0.00"]}, "initial-state_shifts_in_r²SCAN_of_the_cell's_107_O": {"mean_change_from_the_perfect_film_of_the_12_within_4_Å_eV": 0.12, "greatest_eV": {"here": 0.8, "at_the_same_sites_in_the_perfect_film": 0.76}, "number_over_+0.8_eV": {"here": 0, "at_the_same_sites_in_the_perfect_film": 0}}, "mean_seconds_for_one_hole_on_16_vCPUs,_with_the_last_two_starting_from_r²SCAN's_orbitals": {"the start in PBEsol": 323, "r²SCAN": 463, "LAK": 612, "HSE06": 3333}, "run_times": ["r²SCAN ground state, with core levels and field gradients, in VASP, 2 runs (179 to 180 atoms): 590 to 665 s each on 16 vCPUs (Intel Xeon).", "single points with a core hole in r²SCAN, then LAK, then HSE06, in VASP, 3 runs (179 atoms): 3,896 to 5,755 s each on 16 vCPUs (AMD EPYC, Intel Xeon).", "LAK ground state, with core levels and field gradients, in VASP (179 atoms): 948 s on 16 vCPUs (AMD EPYC).", "HSE06 ground state, with core levels and field gradients, in VASP (179 atoms): 3,118 s on 16 vCPUs (Intel Xeon)."]}